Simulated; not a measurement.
{"formula": "HfTiCuZn", "space_group": "F-43m", "property": "relaxed structure and formation energy", "method": {"name": "r²SCAN", "program": "dft", "known_error": "On alloys and other crystals with few anions or none in our tests, it missed measured formation enthalpies by 0.05 eV per atom and volumes by 1.5% on average. Its competing phases and elements may have used any of our builds. Put on one zero, their energies agreed within 0.13 meV per atom in nine of ten, but about one magnetic run in fifty ended in another state."}, "notes": ["A learned potential took the relaxation's first steps, and DFT finished it. No distortion of lower symmetry was looked for, except any that an order of spins or orbitals brings, so the crystal may be unstable against one.", "The values with spin–orbit coupling rest on a further run, with no atom moved and the spins started along c. All the others leave it out.", "The hull is built from a list of measured and predicted phases of these elements, in the same method. Most of those were relaxed by a learned potential and then loosely by DFT, which in a few left the potential's cell as it was.", "In our tests the cohesive energies of 22 transition metals missed by 0.4 eV per atom on average, and a compound carries its elements' errors in proportion.", "The states at the Fermi level are averaged over about 0.1 eV.", "The formation energy is relative to hcp Hf, ω-Ti (lower in r²SCAN than its usual form), fcc Cu and hcp Zn.", "Our list of phases has no other structure of this formula, so none was compared.", "r²SCAN can give a metal moments that are too large, or that the real one lacks, and can choose the wrong order."], "caution": "Some of these results are doubtful; see the notes after them.", "values": {"formation_energy_eV_per_atom": -0.149, "energy_above_hull_meV_per_atom": 71, "cohesive_energy_eV_per_atom": 4.25, "band_gap_eV": 0.0, "states_at_fermi_level_per_eV_per_atom": 0.67, "unenhanced_sommerfeld_coefficient_mJ_per_K2_per_mol_of_atoms": 1.59, "density_g_per_cm3": 9.11, "volume_Å3_per_atom": 16.2, "magnetic_order": "antiferromagnetic", "kind_of_order_is_decided_in_this_method": true, "net_moment_μB_per_formula_unit": 0.0, "formation_energy_with_spin_orbit_eV_per_atom": -0.149, "band_gap_with_spin_orbit_eV": 0.0, "states_at_fermi_level_with_spin_orbit_per_eV_per_atom": 0.68, "dimensions_of_bonding": 3, "is_polar": false, "nearest_neighbours_Å": {"Hf–Cu": 2.76, "Hf–Zn": 2.76, "Ti–Cu": 2.76}, "neighbours": {"Hf": "4 Cu at 2.76 Å, 4 Zn at 2.76 Å and 6 Ti at 3.19 Å", "Ti": "4 Cu at 2.76 Å, 4 Zn at 2.76 Å and 6 Hf at 3.19 Å", "Cu": "4 Hf at 2.76 Å, 4 Ti at 2.76 Å and 6 Zn at 3.19 Å", "Zn": "4 Hf at 2.76 Å, 4 Ti at 2.76 Å and 6 Cu at 3.19 Å"}, "lowest_mixture_of_other_formulas": [{"formula": "TiZn", "space_group": "P4/mmm", "share_of_atoms": 0.5, "formation_energy_eV_per_atom": -0.263, "structure_is_by_analogy": true}, {"formula": "Hf7Cu10", "space_group": "Cmce", "share_of_atoms": 0.327, "formation_energy_eV_per_atom": -0.19, "structure_is_from": "the Materials Project"}, {"formula": "Hf2Cu", "space_group": "I4/mmm", "share_of_atoms": 0.173, "formation_energy_eV_per_atom": -0.153, "structure_is_from": "the Materials Project"}], "energy_above_that_mixture_meV_per_atom": 71}, "structure": {"cell": {"a": 6.375}, "sites": [["Hf", "4a", 0, 0, 0], ["Ti", "4b", 0.5, 0.5, 0.5], ["Cu", "4c", 0.25, 0.25, 0.25], ["Zn", "4d", 0.75, 0.75, 0.75]], "relaxed_in": "r²SCAN", "before_relaxation": {"source": "a calculated one from the Alexandria database", "space_group": "F-43m", "cell": {"a": 6.406}, "sites": [["Hf", "4a", 0, 0, 0], ["Ti", "4b", 0.5, 0.5, 0.5], ["Cu", "4c", 0.25, 0.25, 0.25], ["Zn", "4d", 0.75, 0.75, 0.75]]}}, "notes_on_the_results": {"notes": ["In its magnetic order, a distortion strains the crystal by up to 0.5%, which is averaged out in the structure that is given."]}, "run_times": {"relaxation_and_ground_state": ["The learned potential PET-MAD, first guess at the structure, which DFT may not use (4 atoms): 16 s on 4 vCPUs (AMD EPYC).", "r²SCAN single point, 7 runs: from 8 s (4 atoms, 9×9×9 k-mesh, light settings) to 41 s (8 atoms, 432 k-points, spin-polarised, light settings) on 4 vCPUs (Intel Xeon), summing to 2.7 min.", "r²SCAN single point, 2 runs (spin-polarised): 27 s (16 atoms, 216 k-points, light settings) and 52 s (8 atoms, 1,728 k-points) on 16 vCPUs (Intel Xeon).", "r²SCAN relaxation (4 atoms, 9×9×9 k-mesh, spin-polarised, 5 steps): 25 s on 4 vCPUs (Intel Xeon).", "r²SCAN relaxation, 3 runs (spin-polarised): from 8 s (4 atoms, 15×15×15 k-mesh, 4 steps) to 2.3 min (8 atoms, 1,728 k-points, 4 steps) on 16 vCPUs, summing to 2.7 min.", "r²SCAN single point with band energies (8 atoms, 1,728 k-points, bands at 186 k-points, spin-polarised): 68 s on 16 vCPUs (Intel Xeon).", "r²SCAN single point with density of states (8 atoms, 245 k-points, 1,960-point k-mesh for the density of states, spin-polarised): 34 s on 16 vCPUs (Intel Xeon).", "r²SCAN+SOC single point with density of states (8 atoms, 245 k-points, 1,960-point k-mesh for the density of states): 77 s on 16 vCPUs (Intel Xeon).", "Together these used 2.1 vCPU-hours."]}}